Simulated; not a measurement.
{"formula": "Y4PtAl", "space_group": "F-43m", "property": "electric field gradients and quadrupole couplings", "method": {"name": "r²SCAN", "program": "dft", "known_error": "These runs use's own PAW data, which differ from the ground state's."}, "notes": ["The gradients are for atoms at rest. Vzz is the tensor's principal value of largest size. A coupling is the size of eQVzz/h, for the isotope's tabulated quadrupole moment Q (Stone, IAEA, INDC(NDS)-0833, 2021). A site's number counts its element's sites in the structure's order.", "Spin–orbit coupling is left out, which can move the gradients at and beside Pt. In our tests it moved some heavy elements' by next to nothing, and Bi's in Bi₂Se₃ by over half.", "We haven't compared a gradient at Pt with measurement, so the known error doesn't cover it."], "caution": "Some of these results are doubtful; see the notes after them.", "structure": {"cell": {"a": 13.62}, "sites": [["Y", "16e", 0.1035, 0.1035, 0.1035], ["Y", "24f", 0.3129, 0, 0], ["Y", "24g", 0.557, 0.25, 0.25], ["Pt", "16e", 0.893, 0.893, 0.893], ["Al", "16e", 0.3279, 0.3279, 0.3279]], "relaxed_in": "r²SCAN", "starting_structure": "a calculated one from the Alexandria database"}, "values": {"sites": {"Y1": {"Vzz_1e21_V_per_m2": 0.29, "asymmetry": 0.0}, "Y2": {"Vzz_1e21_V_per_m2": 1.68, "asymmetry": 0.66}, "Y3": {"Vzz_1e21_V_per_m2": -8.17, "asymmetry": 0.09}, "Pt": {"Vzz_1e21_V_per_m2": 40.2, "asymmetry": 0.0, "Vzz_axis": "along ⟨111⟩"}, "Al": {"Vzz_1e21_V_per_m2": 1.5, "asymmetry": 0.0, "isotope": "27Al", "quadrupole_coupling_size_MHz": 5.31, "highest_NQR_line_MHz": 1.59}}}, "ground_state": {"method": "r²SCAN", "program": "dft", "energy_above_hull_meV_per_atom": 0, "magnetic_order": "none"}, "notes_on_the_results": {"notes": ["Among the atoms of Pt, Vzz lies along 4 different directions.", "By Löwdin's projections in the DFT code, Pt's d orbitals hold 8.97 electrons, and dxy + dx²−y² − (dxz + dyz)/2 − dz² is −0.03, with z along the axis of Vzz. These counts move charge from anions to cations, so they compare only between sites with like neighbours, and to about 0.03 electron. A positive imbalance makes Vzz more positive, but uneven p orbitals, which aren't counted, often outweigh it.", "The gradient at Pt is what is left of large parts that cancel.", "At Y1, Y2, Y3 and Al, a coarser mesh of k-points may change the gradient by up to a quarter, or by 0.04 × 10²¹ V/m² where it is small."]}, "run_times": {"this_property": ["r²SCAN single point with electric field gradients (24 atoms, 7×7×7 k-mesh): 65 s on 4 vCPUs (Intel Xeon).", "r²SCAN single point with electric field gradients on a coarser k-mesh as a check (24 atoms, 5×5×5 k-mesh): 56 s on 4 vCPUs (Intel Xeon).", "r²SCAN single point (24 atoms, 5×5×5 k-mesh): 68 s on 4 vCPUs (Intel Xeon).", "Together these used 13 vCPU-minutes."]}}